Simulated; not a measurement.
{"formula": "Ba3Al2Se6", "space_group": "C2/c", "property": "surface energy and band edges", "of": {"face": "(0 1 0)", "termination": "Ba, with 2 Se at 1.23 Å beneath it as cut"}, "method": {"name": "r²SCAN+rVV10 on a slab, with HSE06 for the band edges that are marked so", "program": "dft", "known_error": "In our tests on ten faces, ionisation energies were on average 0.4 eV off in HSE06 and 0.8 in r²SCAN, and up to 1.1 and 1.7 too low (MgO), and seven faces' affinities 0.3 and 0.4 eV off on average, and up to 0.9 and 1.2; the surface energy is untested."}, "notes": ["The cut isn't flat, but goes round some atoms.", "The cut breaks 13.6 Ba–Se (3.24 to 3.55 Å) bonds per nm², for the two new faces together.", "The slab is bare and stoichiometric. A learned potential (PET-OMat) chose its cut and starting positions, from which r²SCAN+rVV10 relaxed it, with its middle held. A reconstruction may have been missed.", "The remaining notes are on the crystal's structure and ground state.", "The gap in r²SCAN+rVV10 is typically 20 to 30% too narrow, by our tests."], "structure": {"cell": {"a": 9.422, "b": 14.949, "c": 9.388, "beta": 91.79}, "sites": [["Ba", "4e", 0, 0.0354, 0.25], ["Ba", "8f", 0.0956, 0.3616, 0.0123], ["Al", "8f", 0.1837, 0.1639, 0.5652], ["Se", "8f", 0.0628, 0.1418, 0.9575], ["Se", "8f", 0.1805, 0.4533, 0.3335], ["Se", "8f", 0.2243, 0.3083, 0.6718]], "relaxed_in": "r²SCAN+rVV10", "starting_structure": "a guess, made by putting other elements into another crystal's structure, and relaxing or resizing it with learned potentials", "slab": {"atoms": 66, "thickness_A": 22.4, "surface_cell": {"a": 9.42, "b": 9.39, "gamma": 91.8}}}, "values": {"surface_energy_J_per_m2": 0.54, "ionisation_energy_eV": 4.0, "electron_affinity_eV": 1.02, "ionisation_energy_hse06_eV": 4.29, "electron_affinity_hse06_eV": 0.8, "gap_at_face_eV": 2.98, "tensile_surface_stress_averaged_over_directions_N_per_m": 0.4, "outer_atoms_move_out_from_slab_middle_A": {"Ba": -0.48}}, "ground_state": {"method": "r²SCAN+rVV10", "program": "dft", "energy_above_hull_meV_per_atom": 7, "magnetic_order": "none"}, "run_times": {"this_property": ["The learned potential PET-OMat, first guess at the structure, which DFT may not use (22 atoms): 9 s on 4 vCPUs (Intel Xeon).", "The learned potential PET-OMat, screening and relaxations of candidate slabs, 3 runs (at most 128 atoms): from 53 s (1 face) to 8.6 min (16 faces) on 16 vCPUs, summing to 11 min.", "r²SCAN+rVV10 relaxation in a fixed cell, 6 runs (4 k-points, cell with vacuum): from 22 s (44 atoms, 5 steps) to 65 s (66 atoms, 7 steps) on 16 vCPUs, summing to 4.2 min.", "r²SCAN+rVV10 single point, 12 runs: from 11 s (22 atoms, 36 k-points) to 77 s (66 atoms, 9 k-points, cell with vacuum) on 16 vCPUs, summing to 6.4 min.", "r²SCAN+rVV10 single point with band energies, 4 runs: from 7 s (22 atoms, 3×3×3 k-mesh, bands at 1 k-point) to 2.3 min (66 atoms, 9 k-points, bands at 14 k-points, cell with vacuum) on 16 vCPUs, summing to 6.0 min.", "r²SCAN+rVV10 single point with band energies (22 atoms, 12 k-points, bands at 1 k-point): 20 s on 4 vCPUs (Intel Xeon).", "HSE06 single point with band energies (22 atoms, 3×3×3 k-mesh, bands at 5 k-points): 47 s on 32 vCPUs (Intel Xeon).", "HSE06 single point, 3 runs (44 atoms, cell with vacuum): from 44 s (2 k-points) to 3.6 min (4 k-points) on 16 vCPUs, summing to 6.6 min.", "Together these used 9.7 vCPU-hours.", "These runs were for 3 cuts of its faces together."]}}